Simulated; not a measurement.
{"formula": "MnTi(SO4)3", "space_group": "R3c", "property": "band gap and magnetic moments under pressure", "method": {"name": "r²SCAN+U (U = 1.7 eV on Mn and 1.4 eV on Ti), from cells of slightly less and more volume with the shape and atoms relaxed, at 0 K", "program": "dft", "known_error": "In our tests of r²SCAN on nine mostly stiff crystals without moments, the gap's dE/d ln V was on average 1.0 eV from the measured one and its dE/dP 7 meV per GPa, though a soft crystal's error per GPa can be many times that, and those tests say nothing of a magnet's slopes."}, "notes": ["The remaining notes are on the crystal's structure and ground state.", "In our tests on oxides of divalent Mn or Ni, the gap in r²SCAN with a U was mostly too narrow, by up to 1.8 eV.", "r²SCAN+U can choose the wrong magnetic order, or give one to a crystal that really has none."], "caution": "Some of these results are doubtful; see the notes after them.", "structure": {"cell": {"a": 8.246, "c": 23.972}, "sites": [["Mn", "6a", 0, 0, 0.0097], ["Ti", "6a", 0, 0, 0.2057], ["S", "18b", 0.054, 0.3718, 0.2761], ["O", "18b", 0.039, 0.2352, 0.9616], ["O", "18b", 0.0778, 0.229, 0.5675], ["O", "18b", 0.0808, 0.2175, 0.2531], ["O", "18b", 0.1873, 0.446, 0.3249]], "relaxed_in": "r²SCAN+U (U = 1.7 eV on Mn and 1.4 eV on Ti)", "starting_structure": "a guess, made by putting other elements into another crystal's structure, and relaxing or resizing it with learned potentials"}, "values": {"gap_slope_with_pressure_meV_per_GPa": null, "gap_slope_with_log_volume_eV": null, "least_direct_gap_slope_with_log_volume_eV": null, "log_moment_slope_with_log_volume": -0.02, "hydrostatic_bulk_modulus_GPa": 45.6}, "ground_state": {"method": "r²SCAN+U", "program": "dft", "energy_above_hull_meV_per_atom": 0, "band_gap_eV": 1.91, "magnetic_order": "antiferromagnetic"}, "notes_on_the_results": {"notes": ["With 2% less and more volume (steps of 0.02 in ln V), and the shape and atoms relaxed, in the same magnetic order, the pressure changes by +0.92 and −0.90 GPa, which is a bulk modulus of 45.6 GPa. Each 1% of volume changes a by 0.65% and c by −0.29%.", "The r²SCAN+U gap changes by +42 meV when squeezed and by −20 meV when stretched. Those make no single slope. The squeezed side alone gives a dE/d ln V of −2.08 eV and the stretched side −0.99, and neither counts as a result.", "The least direct gap changes by +41 meV when squeezed and by −19 meV when stretched. Those make no single slope. The squeezed side alone gives a dE/d ln V of −2.05 eV and the stretched side −0.94, and neither counts as a result.", "The integral of the spin density's size, which is 0.29 μB per atom, changes by +0.03% when squeezed and by −0.04% when stretched, so d ln m/d ln V is −0.02."]}, "run_times": {"this_property": ["r²SCAN+U relaxation in a fixed cell, 5 runs (34 atoms, 108 k-points, spin-polarised): from 2.0 min (5 steps) to 3.0 min (8 steps) on 16 vCPUs, summing to 13 min.", "r²SCAN+U single point with band energies, 3 runs (34 atoms, 108 k-points, spin-polarised): from 61 s (bands at 32 k-points) to 64 s (bands at 33 k-points) on 16 vCPUs (AMD EPYC), summing to 3.1 min.", "Together these used 4.3 vCPU-hours."]}}